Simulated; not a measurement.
{"material": "I4₁md NbAs(001) on Im-3m Fe(110)", "family": "joints between two conductors", "design": {"substrate": "Fe", "film": "NbAs", "fit": 1}, "method": "One abrupt interface between two stoichiometric slabs in vacuum, at 0 K, with the film strained to the substrate. Indices are on the axes of each space group's standard setting. Each crystal was relaxed beforehand in r²SCAN+rVV10 in VASP. The learned potential PET-MAD ranked its faces and endings, and with D3 chose the arrangement, and but for magnetic metals and some other magnets set the film's thinning and inner displacements and each slab's far face, which DFT holds as they are. On earlier builds of our DFT code (PAW, 480 eV, dipole correction), r²SCAN+rVV10 first relaxed up to 6 Å on each side of the interface, and the same atoms of each slab alone, for up to three pairs of endings. The reported pair is the one that then had the highest work of separation less the cost of its two cuts, which is the potential's less what the bare slabs gain in DFT. The (001) of NbAs is cut with its metal outermost. Wherever its bare slab's outer plane isn't yet wholly of As, the method starts that slab again with its outer bilayer slid and turned over, so that each Nb lies over an atom of As in the next bilayer, and each As over one of Nb. The film is then joined to the substrate again. PET-MAD, with D3, tries 48 placings of the two relaxed slabs as rigid bodies, and r²SCAN+rVV10 relaxes the best. That cell ends 0.56 J/m² below the first, so it's reported, and its positions from the learned potential are that placing's. In the reported joined cell, NbAs's outer plane is wholly of As. The other bare slab is the search's own, and may not be its lowest.", "check_against_measurements": {"summary": "The works were compared with published values for 30 pairs. The 6 pairs of solid elements, whose values rest on estimated surface energies, were 0.27 J/m² off (root mean square), but the 24 of a metal on a carbide, nitride or boride, mostly measured as liquid drops and then raised by 28% (the median by which the solid metals' calculated surface energies exceed their liquids' measured surface tensions), were 1.3 J/m² too high on average, and their differences hardly beat predicting none (1.15 against 1.26 J/m²). The work functions of 41 faces, nearly all of elements, were 0.31 eV off, and 0.11 eV too low on average. Works between other compounds, and the distance, are unchecked. About a fifth of the library was added after this comparison: most of its magnets, ordered alloys and semimetals, every crystal of over 24 atoms, and those with Pr, Nd or a noble gas.", "properties": {"work of separation": {"bar": "missed, with an error in a change of 1.18 J/m², against a bar of 0.45 and 1.44 for predicting no change", "least_change_taken_as_resolved": "1.45 J/m²"}, "contact potential": {"bar": "missed, with an error in a change of 0.41 eV, against a bar of 0.30 and 0.82 for predicting no change", "least_change_taken_as_resolved": "0.45 eV"}}}, "warnings": ["Nothing tests how far the two crystals would react in time, or whether this interface could be grown. Other faces, endings or oxygen contents can give very different values."], "caution": "Some of these results are doubtful; see the notes after them.", "substrate": {"formula": "Fe", "space_group": "Im-3m", "lattice_lengths_A": [2.855, 2.855, 2.855], "face": "(110)", "cells_in_the_ending": 1, "outer_planes_before_relaxing": "Fe, Fe at 2.0 Å", "bare_work_function_eV": 5.01}, "film": {"formula": "NbAs", "space_group": "I4_1md", "lattice_lengths_A": [3.454, 3.454, 11.718], "face": "(001)", "cells_in_the_ending": 1, "outer_planes_before_relaxing": "Nb, As at 1.0 Å, Nb at 2.9 Å", "on_the_relaxed_bare_face": "each element's outermost atom lies at a depth of 0.0 Å for As and 1.1 Å for Nb", "note": "The lattice lengths are the unstrained crystal's, and the bare levels the strained film's.", "bare_work_function_eV": 4.44}, "fit": "3 cells of NbAs(001) on 6 of Fe(110), with [1-10] along [1-1-1], in 34.6 Å² and 60 atoms; the film is strained by +1.2% and −4.5% in the plane and +2.1% along its normal", "values": {"work_of_separation_J_per_m2": 3.15, "shortest_distance_across_A": 2.34, "contact_potential_eV": -0.57}, "standard_errors": {}, "definitions": {"work_of_separation_J_per_m2": "The energy to part the interface into two relaxed slabs, with the film still strained.", "shortest_distance_across_A": "The shortest distance between an atom of the substrate and one of the film.", "contact_potential_eV": "The film's work function less the substrate's, on the bare faces that join."}, "search": ["the learned potential PET-MAD, with D3's dispersion, relaxed 32 placings, and has a work of separation of 5.55 J/m² for the first joined cell, against its own bare slabs", "NbAs ends, before relaxing and in one cell of its face, in Nb, As at 1.0 Å, Nb at 2.9 Å", "the potential has no spin, and was given Cr in place of Fe", "in the search, ferromagnetic Fe kept its bulk's structure throughout"], "other_endings": [], "bonding": "shortest distance across 2.34 Å (As–Fe, the film's atom first); contacts within 1.17 times their covalent radii and 0.7 Å of both atoms' shortest: As–Fe 28.9 per nm² at 2.34–2.67 Å", "structure": {"cell_A": [[4.945, 0.0, 0.0], [-2.472, 6.993, 0.0], [0.0, 0.0, 35.84]], "symbols": "Fe Fe Fe Fe Fe Fe Fe Fe Fe Fe Fe Fe Fe Fe Fe Fe Fe Fe Fe Fe Fe Fe Fe Fe Fe Fe Fe Fe Fe Fe Fe Fe Fe Fe Fe Fe As Nb As Nb As Nb As Nb As Nb As Nb As Nb As Nb As Nb As Nb As Nb As Nb", "substrate_atoms": 36, "positions_from_the_learned_potential_A": [[0.82, 1.17, 7.02], [0.0, 0.0, 9.04], [0.82, 1.17, 11.06], [0.0, 0.0, 13.08], [0.82, 1.17, 15.1], [4.94, 0.0, 17.1], [0.0, 3.5, 7.02], [4.12, 2.33, 9.04], [0.0, 3.5, 11.06], [4.12, 2.33, 13.08], [0.0, 3.5, 15.1], [4.12, 2.33, 17.1], [-0.82, 5.83, 7.02], [-1.65, 4.66, 9.04], [-0.82, 5.83, 11.06], [-1.65, 4.66, 13.08], [-0.82, 5.83, 15.1], [3.3, 4.66, 17.1], [3.3, 1.17, 7.02], [2.47, 0.0, 9.04], [3.3, 1.17, 11.06], [2.47, 0.0, 13.08], [3.3, 1.17, 15.1], [2.47, 0.0, 17.1], [2.47, 3.5, 7.02], [1.65, 2.33, 9.04], [2.47, 3.5, 11.06], [1.65, 2.33, 13.08], [2.47, 3.5, 15.1], [1.65, 2.33, 17.1], [1.65, 5.83, 7.02], [0.82, 4.66, 9.04], [1.65, 5.83, 11.06], [0.82, 4.66, 13.08], [1.65, 5.83, 15.1], [0.82, 4.66, 17.1], [2.41, 3.5, 28.82], [-0.07, 3.5, 27.84], [-1.3, 4.66, 25.85], [3.64, 2.33, 24.83], [-0.07, 3.5, 22.89], [2.41, 3.5, 21.88], [-0.07, 1.16, 19.06], [2.4, 1.16, 20.11], [-0.07, 5.83, 28.82], [2.41, 5.83, 27.84], [1.17, 6.99, 25.85], [1.17, 4.66, 24.83], [2.41, 5.83, 22.89], [-0.07, 5.83, 21.88], [2.41, 3.5, 19.06], [2.4, 5.83, 20.11], [-0.07, 1.16, 28.82], [2.41, 1.16, 27.84], [1.17, 2.33, 25.85], [-1.3, 6.99, 24.83], [2.41, 1.16, 22.89], [-0.07, 1.16, 21.88], [-0.07, 5.83, 19.06], [-0.07, 3.5, 20.11]], "relaxed_positions_A": [[0.82, 1.17, 7.02], [0.0, 0.0, 9.04], [0.82, 1.17, 11.06], [0.0, -0.0, 13.06], [0.83, 1.17, 15.06], [5.0, -0.04, 17.03], [0.0, 3.5, 7.02], [4.12, 2.33, 9.04], [0.0, 3.5, 11.06], [4.13, 2.34, 13.07], [0.0, 3.49, 15.12], [3.97, 2.32, 17.16], [-0.82, 5.83, 7.02], [-1.65, 4.66, 9.04], [-0.82, 5.83, 11.06], [-1.65, 4.65, 13.08], [-0.81, 5.82, 15.08], [3.41, 4.7, 17.17], [3.3, 1.17, 7.02], [2.47, 0.0, 9.04], [3.3, 1.17, 11.06], [2.48, -0.0, 13.06], [3.31, 1.17, 15.06], [2.54, 0.05, 17.0], [2.47, 3.5, 7.02], [1.65, 2.33, 9.04], [2.47, 3.5, 11.06], [1.65, 2.34, 13.08], [2.47, 3.49, 15.13], [1.5, 2.26, 17.15], [1.65, 5.83, 7.02], [0.82, 4.66, 9.04], [1.65, 5.83, 11.06], [0.83, 4.66, 13.08], [1.66, 5.81, 15.07], [0.94, 4.66, 17.18], [2.39, 3.5, 28.73], [-0.09, 3.5, 27.74], [-1.32, 4.67, 25.75], [3.62, 2.34, 24.74], [-0.08, 3.5, 22.79], [2.39, 3.5, 21.8], [-0.03, 1.16, 19.05], [2.41, 1.18, 20.0], [-0.08, 5.83, 28.73], [2.39, 5.83, 27.74], [1.15, 7.0, 25.75], [1.15, 4.67, 24.74], [2.38, 5.83, 22.79], [-0.09, 5.83, 21.8], [2.4, 3.49, 18.97], [2.32, 5.82, 19.97], [-0.08, 1.17, 28.73], [2.39, 1.17, 27.74], [1.15, 2.34, 25.75], [-1.32, 7.0, 24.74], [2.39, 1.17, 22.79], [-0.08, 1.17, 21.82], [-0.19, 5.85, 19.0], [-0.08, 3.51, 19.94]], "largest_force_eV_per_A": 0.058}, "notes_on_the_results": {"warnings": ["The joined cell has rearranged, moving an atom of Nb in NbAs by 2.1 Å, and another search could end elsewhere.", "Alone, the slab of NbAs has rearranged, moving an atom of Nb by 2.1 Å, much as in the joined cell. Its bare levels are that slab's, and the work is measured against it.", "The new slab is one more start, and not a search of the face's reconstructions, and the second joined cell is one more placing. A lower joined cell would have a higher work, and could have another line-up and dipole. The comparison with measurements had each search's own bare slabs and joined cell, so it doesn't test a work that is found this way."]}, "run_times": ["structure search with the learned potential PET-MAD and D3 (60 atoms): 71 s on 16 vCPUs (AMD EPYC).", "r²SCAN+rVV10 relaxation of a slab in our DFT code, 3 runs (24 to 60 atoms): 30 to 462 s each on 16 vCPUs (AMD EPYC, Intel Xeon).", "r²SCAN+rVV10 single point of a slab in our DFT code, 3 runs (24 to 60 atoms): 23 to 657 s each on 16 vCPUs (AMD EPYC, Intel Xeon).", "r²SCAN+rVV10 single point of a slab, with spin, in our DFT code, 3 runs (36 to 60 atoms): 43 to 273 s each on 16 vCPUs (AMD EPYC).", "r²SCAN+rVV10 single point of a slab in our DFT code, 2 runs (24 atoms): 39 to 89 s each on 8 vCPUs (AMD EPYC).", "r²SCAN+rVV10 relaxation of a slab in our DFT code (24 atoms): 77 s on 8 vCPUs (AMD EPYC).", "search of a film's placings with the learned potential PET-MAD and D3 (60 atoms): 44 s on 16 vCPUs (AMD EPYC).", "r²SCAN+rVV10 relaxation of a slab in our DFT code (60 atoms): 514 s on 16 vCPUs (AMD EPYC)."]}